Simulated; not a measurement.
{"formula": "KAg2RhF6", "space_group": "R-3", "property": "relaxed structure and formation energy", "method": {"name": "r²SCAN", "program": "dft", "known_error": "On oxides and halides in our tests, it missed measured formation enthalpies by 0.07 eV per atom and volumes by 1% on average. Its competing phases and elements may have used any of our builds. Put on one zero, their energies agreed within 0.13 meV per atom in nine of ten, but about one magnetic run in fifty ended in another state."}, "notes": ["A learned potential took the relaxation's first steps, and DFT finished it. No distortion of lower symmetry was looked for, except any that an order of spins or orbitals brings, so the crystal may be unstable against one.", "The hull is built from a list of measured and predicted phases of these elements, in the same method. Most of those were relaxed by a learned potential and then loosely by DFT, which in a few left the potential's cell as it was.", "In our tests the cohesive energies of 22 transition metals missed by 0.4 eV per atom on average, and a compound carries its elements' errors in proportion.", "The formation energy is relative to bcc K, fcc Ag, fcc Rh and F₂ molecules.", "Our list of phases has no other structure of this formula, so none was compared.", "r²SCAN puts Cu's and Ag's filled d levels too high, so such a compound's gap is typically 1 to 2 eV too narrow, and can close."], "values": {"formation_energy_eV_per_atom": -1.827, "energy_above_hull_meV_per_atom": 31, "cohesive_energy_eV_per_atom": 3.56, "band_gap_eV": 2.11, "gap_is_direct": false, "least_direct_gap_eV": 2.29, "density_g_per_cm3": 5.05, "volume_Å3_per_atom": 15.51, "magnetic_order": "none", "dimensions_of_bonding": 3, "is_polar": false, "nearest_neighbours_Å": {"Rh–F": 1.99, "Ag–F": 2.34, "K–F": 2.58}, "neighbours": {"K": "6 F at 2.58 Å [KF₆ octahedron, angles 81 to 99°]", "Ag": "6 F (3 at 2.34 and 3 at 2.70 Å)", "Rh": "6 F at 1.99 Å [RhF₆ octahedron]", "F": "1 Rh at 1.99 Å, 2 Ag at 2.34 and 2.70 Å and 1 K at 2.58 Å"}, "shortest_distances_of_other_pairs_Å": {"Ag–Rh": 3.29, "K–Ag": 3.67}, "lowest_mixture_of_other_formulas": [{"formula": "Ag3RhF6", "space_group": "P2_1/c", "share_of_atoms": 0.5, "formation_energy_eV_per_atom": -1.463, "structure_is_by_analogy": true}, {"formula": "K2AgRhF6", "space_group": "P2_1/c", "share_of_atoms": 0.5, "formation_energy_eV_per_atom": -2.253, "structure_is_from": "our own calculations"}], "energy_above_that_mixture_meV_per_atom": 31}, "structure": {"cell": {"a": 6.153, "c": 14.189}, "sites": [["K", "3a", 0, 0, 0], ["Ag", "6c", 0, 0, 0.2678], ["Rh", "3b", 0, 0, 0.5], ["F", "18f", 0.0061, 0.267, 0.5804]], "relaxed_in": "r²SCAN", "before_relaxation": {"source": "a calculated one from the Alexandria database", "space_group": "R-3", "cell": {"a": 6.24, "c": 14.727}, "sites": [["K", "3a", 0, 0, 0], ["Ag", "6c", 0, 0, 0.2699], ["Rh", "3b", 0, 0, 0.5], ["F", "18f", 0.0048, 0.266, 0.5797]]}}, "notes_on_the_results": {"notes": ["Through its 6 F, Ag shares a face with 1 Rh, edges with 3 Ag, and corners with 3 Rh. Through its 6 F, Rh shares faces with 2 Ag, and corners with 6 Ag. That count leaves out K.", "No moments survive from a start with parallel spins.", "The band gap is indirect, from the zone-boundary point k = (0, 0.5, 1) to Γ. The least direct gap lies at Γ. Here k is in the reciprocal axes of the conventional cell."]}, "run_times": {"relaxation_and_ground_state": ["The learned potential PET-MAD, first guess at the structure, which DFT may not use (10 atoms): 10 s on 4 vCPUs (AMD EPYC).", "r²SCAN single point, 2 runs (10 atoms): 12 s (4×4×4 k-mesh, spin-polarised) and 17 s (7×7×7 k-mesh) on 4 vCPUs (Intel Xeon).", "r²SCAN relaxation (10 atoms, 4×4×4 k-mesh, 5 steps): 13 s on 4 vCPUs (Intel Xeon).", "r²SCAN single point with band energies, 2 runs (10 atoms, 4×4×4 k-mesh): 7 s (bands at 25 k-points) and 13 s (bands at 81 k-points) on 4 vCPUs (Intel Xeon).", "Together these used 4.8 vCPU-minutes."]}}